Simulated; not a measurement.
{"formula": "Sm3Au3Bi4", "space_group": "I-43d", "property": "point defect", "of": {"defect": "Sm on Au's site"}, "method": {"name": "HSE06 supercell at one k-point, with the atoms held where r²SCAN+rVV10 left them after a search in PBEsol, and corrected for its size, with the 4f electrons of Sm held in the core, as many as Sm³⁺ has", "program": "VASP 6.6.1, with our DFT code for the band gap and the permittivities, our DFT code for the step to the valence-band top, and pydefect 0.10.1 for the correction", "known_error": "This sort of defect wasn't checked systematically, but donors' levels deeper than 0.1 eV were 0.3 eV from measured ones on average, and anion vacancies' 0.5 eV; any level at which the 4f shell of Sm gains or loses an electron is missing, and so is any charge that needs one. Any check of this hybrid's levels against measurement, here or in the notes, used r²SCAN's step from the supercell's highest filled level to the valence-band top. None was repeated with the hybrid's own step, which is used here. That step is calculated in our DFT code, and is taken to be the same in VASP."}, "notes": ["Charges from +2 to −2 were calculated, in a supercell of 60 atoms whose images lie 10.1 Å apart. There, at one mean-value k-point, away from Γ, VASP relaxed 25 defect structures with PBEsol, and then, with r²SCAN+rVV10, the best at each charge that the defect held. A relaxation stops, often at its first step in the second functional, once it is predicted to gain under 4 meV more in the first or 8 meV in the second, and that gain is counted. One that runs out of steps may have up to 50 meV left. The size correction (after Kumagai and Oba) uses a static permittivity of 36.", "Only the nearest neighbours are listed, so longer bonds may be left out.", "The remaining notes are on the crystal's structure and ground state.", "Sm is calculated as trivalent, with its 4f electrons held in the core, so their moment and levels are left out. Its PAW file is pslibrary's, regenerated with an added f projector that was set by agreement with VASP.", "Sm's empty 4f level may really lie below the conduction band, and narrow the gap.", "Without spin–orbit coupling, the gap in r²SCAN+rVV10 of a compound of Pb, Bi or Po can be far wider than the real one, as it is in PbTe and Bi₂Te₃."], "caution": "Some of these results are doubtful; see the notes after them.", "structure": {"cell": {"a": 10.136}, "sites": [["Sm", "12a", 0.375, 0, 0.25], ["Au", "12b", 0.875, 0, 0.25], ["Bi", "16c", 0.0896, 0.0896, 0.0896]], "relaxed_in": "r²SCAN+rVV10", "starting_structure": "a calculated one from the Materials Project"}, "values": {"host_band_gap_eV": 0.77, "stable_charges": [2, 1, 0], "transition_levels": [{"charges": "+2/+1", "above_valence_band_eV": 0.27, "below_conduction_band_eV": 0.5}, {"charges": "+1/0", "above_valence_band_eV": 0.65, "below_conduction_band_eV": 0.12}]}, "ground_state": {"method": "r²SCAN+rVV10", "program": "our DFT code", "energy_above_hull_meV_per_atom": 0, "magnetic_order_without_4f_moments": "none"}, "notes_on_the_results": {"notes": ["VASP then ran HSE06 on four of the defect's structures and on the perfect cell, with the atoms held. Those are the states that were stable in r²SCAN or might become so, and the hybrid hasn't tested any other charge. The valence-band top is the perfect cell's highest level, moved by HSE06's own step from its k-point to the true top, and the gap of 0.8 eV is HSE06's by our DFT code. Spin–orbit coupling is left out, and may narrow that gap by up to about 1 eV. The 4f electrons of Sm are held in the core, so any band edge, level or trapping that they would bring is left out. The step from the perfect cell's highest filled level to the valence-band top is 0.17 eV, by two HSE06 runs in our DFT code on r²SCAN+rVV10's structures: the perfect supercell at its one k-point, and the crystal's own cell on a k-mesh. Having only one k-point shifts that level, usually downwards through the exact exchange, and counting the step from it cancels that error.", "As the Fermi level rises through the gap, the defect's charge goes from +2 to +1, then 0. (+2/+1) lies 0.27 eV above the valence-band top and 0.50 eV below the conduction-band bottom. (+1/0) lies 0.65 eV above the valence-band top and 0.12 eV below the conduction-band bottom. No negative state was found to be stable in the gap (though the crossing (0/−1) lies only 0.07 eV inside the conduction band).", "Counting from the valence-band top, the study from r²SCAN+rVV10's energies, in the same gap, has (+2/+1) at 0.31 eV; (+1/0) at 0.67 eV.", "At a charge of +2, it has 5 Bi at 2.90 to 3.49 Å, 2 Sm at 3.00 to 3.28 Å and 1 Au at 3.51 Å, where Au had 4 Bi at 2.86 Å and 4 Sm at 3.10 Å (of which 2 Sm are now 3.73 to 4.01 Å away), and lies 1.1 Å off the site, and one Bi atom has moved 0.8 Å away from the defect's site. At a charge of +1, with one unpaired electron and 66% of the atoms' spin on two Sm, it has 5 Bi at 2.91 to 3.41 Å and 2 Sm at 3.07 to 3.14 Å, where Au had 4 Bi at 2.86 Å and 4 Sm at 3.10 Å (of which 2 Sm are now 3.79 to 4.09 Å away), and lies 1.2 Å off the site, and one Bi atom has moved 0.8 Å away from the defect's site. At a charge of 0, it has 5 Bi at 2.91 to 3.39 Å and 2 Sm at 3.08 to 3.12 Å, where Au had 4 Bi at 2.86 Å and 4 Sm at 3.10 Å (of which 2 Sm are now 3.76 to 4.07 Å away), and lies 1.2 Å off the site, and one Bi atom has moved 0.8 Å away from the defect's site.", "That near the valence-band top, and at so high a charge, (+2/+1) may not lie in the gap at all, given the error of the correction for the cell's size. Not every starting structure settled in the search for a distortion that traps an electron at a charge of +2, so a lower state at a charge of +1 may have been missed.", "The remaining notes are on the crystal's structure and ground state.", "A further run in VASP shows that spin–orbit coupling may open, close or invert a gap in the ground state."]}, "run_times": {"this_property": ["Our DFT code, r²SCAN single point, 2 runs (20 atoms): 16 s (3×3×3 k-mesh) and 39 s (5×5×5 k-mesh) on 4 vCPUs (Intel Xeon).", "Our DFT code, r²SCAN single point with band energies, 2 runs (20 atoms, 4×4×4 k-mesh): 16 s (bands at 20 k-points) and 30 s (bands at 19 k-points) on 16 vCPUs (Intel Xeon).", "Our DFT code, r²SCAN single point with band energies (20 atoms, 32 k-points, bands at 4 k-points): 34 s on 4 vCPUs (Intel Xeon).", "Our DFT code, HSE06 single point with band energies (20 atoms, 3×3×3 k-mesh, bands at 1 k-point): 1.7 min on 16 vCPUs (AMD EPYC).", "Our DFT code, r²SCAN DFPT Γ-point phonons, permittivity and Born charges with their ground state (20 atoms, 5×5×5 k-mesh, 10×10×10 k-mesh for the field's response in a reduced basis): 19 min on 32 vCPUs (Intel Xeon).", "pydefect, finite-size charge corrections, 27 runs: 2 to 3 s each on 4 vCPUs (AMD EPYC), summing to 58 s.", "Our DFT code, HSE06 single point of the perfect supercell for the step to the valence-band top (60 atoms, 1 k-point): 29 s on 16 vCPUs (Intel Xeon).", "Our DFT code, HSE06 single point with band edges for the step to the valence-band top (20 atoms, 64 k-points): 1.8 min on 16 vCPUs (Intel Xeon).", "Its runs, timed or not, include those on the perfect crystal, and the semilocal search for the defect's structures."]}}